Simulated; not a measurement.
{"material": "amorphous Zr₀.₆Al₀.₄O₁.₃₁N₀.₃₃ on GaN", "family": "amorphous insulators on GaN and silicon carbide", "design": {"channel": "GaN", "host": "Zr", "guest": "Al", "share": 0.4, "nitrogen": 0.2}, "what": "one periodic stack of amorphous Zr₀.₆Al₀.₄O₁.₃₁N₀.₃₃ and GaN(0001), with two interfaces", "formula": "Al18Ga120Zr27H18N136O66", "method": "Quenched from the melt with the learned potential PET-MAD, and partly relaxed in r²SCAN with the channel's inner planes held. The barriers use this stack's line-up, HSE06 edges for the channel, and dielectric-dependent PBE0 edges for the vibrating glass. The channel is two mirrored halves, whose backs are capped with hydrogen and face each other across a gap.", "check_against_measurements": {"summary": "Barriers for holes were compared with 18 photoemission values from three groups, mostly of simple oxides on GaN. A change of insulator within one group's values was 0.63 eV off, against 1.03 eV for predicting no change, but among the metal oxides alone it was hardly better than predicting no change. Barriers for electrons failed the same check (1.6 eV off, no better than no change), and oxynitrides, the interface's own dipole and the other properties are unchecked.", "properties": {"barrier for holes": {"bar": "missed, with an error in a change of 0.63 eV, where 0.5 was allowed and predicting no change gives 1.03", "least_change_taken_as_resolved": "0.65 eV"}}, "failed": {"barrier for electrons": "an error in a change of 1.63 eV, against a bar of 0.50 and 1.60 for predicting no change"}}, "known_limit": "Against 12 measured cases on GaN and SiC, ten of this method's conduction edges were within about 0.8 eV, as often high as low. MgO's was about 3 eV too low, and that of an oxide of Al and Ti 1.5 eV too high. So a change in the barrier for electrons between insulators was no better than predicting none.", "caveats": ["By our own rule, a cell is partly crystallised if its cations' strongest Bragg peak is over half a perfect crystal's. Glassy ones have 0.15 to 0.4 of it, and some lie between.", "The hybrid's gaps of these glasses can miss those of real films by about 2 eV either way. Silica's is 9.9 eV against a measured 8.9 (Afanas'ev and Stesmans, 2000), and MgO's barriers on GaN are 2.3 eV for holes and 0.1 for electrons, against a measured 1.2 and 2.8 (Supardan and colleagues, 2019)."], "against_photoemission": "This very pair wasn't compared. In the check's ZrO₂ on GaN, the insulator's conduction edge over the channel's valence edge is 0.32 eV below one group's measured value, and the barrier for holes is 0.75 eV above one group's measured value. Nitrogen moves the valence edge, and this design may miss by another amount.", "quench_ps": 13.8, "partly_crystallised": false, "strongest_bragg_peak_of_the_cations": 0.233, "barriers_ev": {"electrons": 1.405, "holes": 0.315}, "r2scan_gap_at_one_k_point_ev": 1.813, "largest_force_left_ev_angstrom": 0.091, "structure_from_learned_potential": {"lattice_angstrom": [[9.567, 5.524, 0.0], [-9.567, 5.524, 0.0], [0.0, 0.0, 46.467]], "sites_fractional": [["Ga", 0.0019, 0.5057, 0.6035], ["Ga", 0.1637, 0.8332, 0.605], ["Ga", 0.9952, 0.9953, 0.6061], ["Ga", 0.162, 0.3345, 0.6044], ["Ga", 0.3306, 0.6667, 0.6036], ["Ga", 0.3308, 0.1655, 0.5968], ["Ga", 0.4937, 0.5031, 0.6046], ["Ga", 0.6642, 0.8367, 0.6055], ["Ga", 0.4982, 0.0044, 0.6024], ["Ga", 0.6704, 0.3395, 0.6024], ["Ga", 0.8288, 0.6693, 0.6024], ["Ga", 0.8313, 0.1706, 0.6046], ["N", 0.1682, 0.6713, 0.5897], ["N", 0.3296, 0.9995, 0.5887], ["N", 0.1615, 0.1645, 0.5914], ["N", 0.3286, 0.4989, 0.5896], ["N", 0.4985, 0.8354, 0.59], ["N", 0.4985, 0.3364, 0.5911], ["N", 0.6604, 0.6682, 0.5901], ["N", 0.8335, 0.0029, 0.5913], ["N", 0.6668, 0.1711, 0.5893], ["N", 0.8335, 0.505, 0.5889], ["N", 0.9972, 0.8343, 0.5901], ["N", 0.9971, 0.3352, 0.5903], ["Ga", 0.1671, 0.6674, 0.548], ["Ga", 0.3327, 0.9979, 0.5468], ["Ga", 0.1636, 0.166, 0.5477], ["Ga", 0.3328, 0.5002, 0.548], ["Ga", 0.5001, 0.833, 0.5481], ["Ga", 0.5017, 0.3357, 0.5474], ["Ga", 0.6659, 0.6674, 0.5481], ["Ga", 0.833, 0.0, 0.5488], ["Ga", 0.6673, 0.1671, 0.5477], ["Ga", 0.8342, 0.5012, 0.5475], ["Ga", 1.0, 0.8337, 0.5482], ["Ga", 0.9991, 0.3335, 0.5482], ["N", 0.0, 0.5, 0.5342], ["N", 0.1667, 0.8333, 0.5342], ["N", 0.0, 0.0, 0.5342], ["N", 0.1667, 0.3333, 0.5342], ["N", 0.3333, 0.6667, 0.5342], ["N", 0.3333, 0.1667, 0.5342], ["N", 0.5, 0.5, 0.5342], ["N", 0.6667, 0.8333, 0.5342], ["N", 0.5, 0.0, 0.5342], ["N", 0.6667, 0.3333, 0.5342], ["N", 0.8333, 0.6667, 0.5342], ["N", 0.8333, 0.1667, 0.5342], ["Ga", 0.0, 0.5, 0.492], ["Ga", 0.1667, 0.8333, 0.492], ["Ga", 0.0, 0.0, 0.492], ["Ga", 0.1667, 0.3333, 0.492], ["Ga", 0.3333, 0.6667, 0.492], ["Ga", 0.3333, 0.1667, 0.492], ["Ga", 0.5, 0.5, 0.492], ["Ga", 0.6667, 0.8333, 0.492], ["Ga", 0.5, 0.0, 0.492], ["Ga", 0.6667, 0.3333, 0.492], ["Ga", 0.8333, 0.6667, 0.492], ["Ga", 0.8333, 0.1667, 0.492], ["N", 0.1667, 0.6667, 0.4783], ["N", 0.3333, 1.0, 0.4783], ["N", 0.1667, 0.1667, 0.4783], ["N", 0.3333, 0.5, 0.4783], ["N", 0.5, 0.8333, 0.4783], ["N", 0.5, 0.3333, 0.4783], ["N", 0.6667, 0.6667, 0.4783], ["N", 0.8333, 1.0, 0.4783], ["N", 0.6667, 0.1667, 0.4783], ["N", 0.8333, 0.5, 0.4783], ["N", 0.0, 0.8333, 0.4783], ["N", 1.0, 0.3333, 0.4783], ["Ga", 0.1667, 0.6667, 0.4361], ["Ga", 0.3333, 1.0, 0.4361], ["Ga", 0.1667, 0.1667, 0.4361], ["Ga", 0.3333, 0.5, 0.4361], ["Ga", 0.5, 0.8333, 0.4361], ["Ga", 0.5, 0.3333, 0.4361], ["Ga", 0.6667, 0.6667, 0.4361], ["Ga", 0.8333, 1.0, 0.4361], ["Ga", 0.6667, 0.1667, 0.4361], ["Ga", 0.8333, 0.5, 0.4361], ["Ga", 0.0, 0.8333, 0.4361], ["Ga", 1.0, 0.3333, 0.4361], ["N", 0.0, 0.5, 0.4224], ["N", 0.1667, 0.8333, 0.4224], ["N", 0.0, 0.0, 0.4224], ["N", 0.1667, 0.3333, 0.4224], ["N", 0.3333, 0.6667, 0.4224], ["N", 0.3333, 0.1667, 0.4224], ["N", 0.5, 0.5, 0.4224], ["N", 0.6667, 0.8333, 0.4224], ["N", 0.5, 0.0, 0.4224], ["N", 0.6667, 0.3333, 0.4224], ["N", 0.8333, 0.6667, 0.4224], ["N", 0.8333, 0.1667, 0.4224], ["Ga", 0.0, 0.5, 0.3802], ["Ga", 0.1667, 0.8333, 0.3802], ["Ga", 0.0, 0.0, 0.3802], ["Ga", 0.1667, 0.3333, 0.3802], ["Ga", 0.3333, 0.6667, 0.3802], ["Ga", 0.3333, 0.1667, 0.3802], ["Ga", 0.5, 0.5, 0.3802], ["Ga", 0.6667, 0.8333, 0.3802], ["Ga", 0.5, 0.0, 0.3802], ["Ga", 0.6667, 0.3333, 0.3802], ["Ga", 0.8333, 0.6667, 0.3802], ["Ga", 0.8333, 0.1667, 0.3802], ["N", 0.1667, 0.6667, 0.3665], ["N", 0.3333, 1.0, 0.3665], ["N", 0.1667, 0.1667, 0.3665], ["N", 0.3333, 0.5, 0.3665], ["N", 0.5, 0.8333, 0.3665], ["N", 0.5, 0.3333, 0.3665], ["N", 0.6667, 0.6667, 0.3665], ["N", 0.8333, 1.0, 0.3665], ["N", 0.6667, 0.1667, 0.3665], ["N", 0.8333, 0.5, 0.3665], ["N", 0.0, 0.8333, 0.3665], ["N", 1.0, 0.3333, 0.3665], ["H", 0.3333, 1.0, 0.3445], ["H", 0.1667, 0.1667, 0.3445], ["H", 0.3333, 0.5, 0.3445], ["H", 0.5, 0.8333, 0.3445], ["H", 0.6667, 0.6667, 0.3445], ["H", 0.6667, 0.1667, 0.3445], ["H", 0.8333, 0.5, 0.3445], ["H", 0.0, 0.8333, 0.3445], ["H", 1.0, 0.3333, 0.3445], ["Ga", 0.0064, 0.5082, 0.0036], ["Ga", 0.1726, 0.8361, 0.003], ["Ga", 0.0082, 1.0, 0.0007], ["Ga", 0.1779, 0.3418, 0.0022], ["Ga", 0.343, 0.6727, 0.0025], ["Ga", 0.3404, 0.1656, 0.997], ["Ga", 0.5023, 0.4984, 0.9947], ["Ga", 0.6712, 0.8344, 0.999], ["Ga", 0.51, 0.0027, 0.0017], ["Ga", 0.6719, 0.335, 0.0007], ["Ga", 0.836, 0.6676, 0.9989], ["Ga", 0.8444, 0.17, 0.0003], ["N", 0.1747, 0.6711, 0.0156], ["N", 0.3411, 0.0022, 0.0143], ["N", 0.1747, 0.1704, 0.0128], ["N", 0.3453, 0.5067, 0.014], ["N", 0.5088, 0.8375, 0.0151], ["N", 0.5023, 0.3333, 0.0126], ["N", 0.6672, 0.6654, 0.0121], ["N", 0.8403, 0.001, 0.0129], ["N", 0.6781, 0.1713, 0.0138], ["N", 0.8368, 0.5023, 0.0142], ["N", 0.0022, 0.832, 0.0143], ["N", 0.0075, 0.3392, 0.0146], ["Ga", 0.1681, 0.6675, 0.0571], ["Ga", 0.3349, 0.0014, 0.0561], ["Ga", 0.1685, 0.167, 0.0555], ["Ga", 0.3365, 0.5014, 0.0559], ["Ga", 0.5017, 0.8342, 0.0565], ["Ga", 0.4995, 0.3339, 0.0548], ["Ga", 0.6657, 0.6657, 0.0545], ["Ga", 0.8336, 0.9996, 0.0555], ["Ga", 0.6684, 0.1679, 0.056], ["Ga", 0.833, 0.5005, 0.0562], ["Ga", 0.9992, 0.8324, 0.0562], ["Ga", 0.0007, 0.3336, 0.0565], ["N", 0.0, 0.5, 0.0697], ["N", 0.1667, 0.8333, 0.0697], ["N", 0.0, 0.0, 0.0697], ["N", 0.1667, 0.3333, 0.0697], ["N", 0.3333, 0.6667, 0.0697], ["N", 0.3333, 0.1667, 0.0697], ["N", 0.5, 0.5, 0.0697], ["N", 0.6667, 0.8333, 0.0697], ["N", 0.5, 0.0, 0.0697], ["N", 0.6667, 0.3333, 0.0697], ["N", 0.8333, 0.6667, 0.0697], ["N", 0.8333, 0.1667, 0.0697], ["Ga", 0.0, 0.5, 0.1118], ["Ga", 0.1667, 0.8333, 0.1118], ["Ga", 0.0, 0.0, 0.1118], ["Ga", 0.1667, 0.3333, 0.1118], ["Ga", 0.3333, 0.6667, 0.1118], ["Ga", 0.3333, 0.1667, 0.1118], ["Ga", 0.5, 0.5, 0.1118], ["Ga", 0.6667, 0.8333, 0.1118], ["Ga", 0.5, 0.0, 0.1118], ["Ga", 0.6667, 0.3333, 0.1118], ["Ga", 0.8333, 0.6667, 0.1118], ["Ga", 0.8333, 0.1667, 0.1118], ["N", 0.1667, 0.6667, 0.1256], ["N", 0.3333, 1.0, 0.1256], ["N", 0.1667, 0.1667, 0.1256], ["N", 0.3333, 0.5, 0.1256], ["N", 0.5, 0.8333, 0.1256], ["N", 0.5, 0.3333, 0.1256], ["N", 0.6667, 0.6667, 0.1256], ["N", 0.8333, 1.0, 0.1256], ["N", 0.6667, 0.1667, 0.1256], ["N", 0.8333, 0.5, 0.1256], ["N", 0.0, 0.8333, 0.1256], ["N", 1.0, 0.3333, 0.1256], ["Ga", 0.1667, 0.6667, 0.1677], ["Ga", 0.3333, 1.0, 0.1677], ["Ga", 0.1667, 0.1667, 0.1677], ["Ga", 0.3333, 0.5, 0.1677], ["Ga", 0.5, 0.8333, 0.1677], ["Ga", 0.5, 0.3333, 0.1677], ["Ga", 0.6667, 0.6667, 0.1677], ["Ga", 0.8333, 1.0, 0.1677], ["Ga", 0.6667, 0.1667, 0.1677], ["Ga", 0.8333, 0.5, 0.1677], ["Ga", 0.0, 0.8333, 0.1677], ["Ga", 1.0, 0.3333, 0.1677], ["N", 0.0, 0.5, 0.1815], ["N", 0.1667, 0.8333, 0.1815], ["N", 0.0, 0.0, 0.1815], ["N", 0.1667, 0.3333, 0.1815], ["N", 0.3333, 0.6667, 0.1815], ["N", 0.3333, 0.1667, 0.1815], ["N", 0.5, 0.5, 0.1815], ["N", 0.6667, 0.8333, 0.1815], ["N", 0.5, 0.0, 0.1815], ["N", 0.6667, 0.3333, 0.1815], ["N", 0.8333, 0.6667, 0.1815], ["N", 0.8333, 0.1667, 0.1815], ["Ga", 0.0, 0.5, 0.2236], ["Ga", 0.1667, 0.8333, 0.2236], ["Ga", 0.0, 0.0, 0.2236], ["Ga", 0.1667, 0.3333, 0.2236], ["Ga", 0.3333, 0.6667, 0.2236], ["Ga", 0.3333, 0.1667, 0.2236], ["Ga", 0.5, 0.5, 0.2236], ["Ga", 0.6667, 0.8333, 0.2236], ["Ga", 0.5, 0.0, 0.2236], ["Ga", 0.6667, 0.3333, 0.2236], ["Ga", 0.8333, 0.6667, 0.2236], ["Ga", 0.8333, 0.1667, 0.2236], ["N", 0.1667, 0.6667, 0.2373], ["N", 0.3333, 1.0, 0.2373], ["N", 0.1667, 0.1667, 0.2373], ["N", 0.3333, 0.5, 0.2373], ["N", 0.5, 0.8333, 0.2373], ["N", 0.5, 0.3333, 0.2373], ["N", 0.6667, 0.6667, 0.2373], ["N", 0.8333, 1.0, 0.2373], ["N", 0.6667, 0.1667, 0.2373], ["N", 0.8333, 0.5, 0.2373], ["N", 0.0, 0.8333, 0.2373], ["N", 1.0, 0.3333, 0.2373], ["H", 0.3333, 1.0, 0.2593], ["H", 0.1667, 0.1667, 0.2593], ["H", 0.3333, 0.5, 0.2593], ["H", 0.5, 0.8333, 0.2593], ["H", 0.6667, 0.6667, 0.2593], ["H", 0.6667, 0.1667, 0.2593], ["H", 0.8333, 0.5, 0.2593], ["H", 0.0, 0.8333, 0.2593], ["H", 1.0, 0.3333, 0.2593], ["O", 0.7653, 0.3008, 0.8573], ["Zr", 0.5094, 0.8416, 0.9364], ["Zr", 0.1639, 0.5505, 0.7678], ["O", 0.3131, 0.4912, 0.756], ["Al", 0.0329, 0.3729, 0.9511], ["O", 0.5364, 0.51, 0.8733], ["O", 0.5797, 0.7959, 0.8192], ["N", 0.6036, 0.91, 0.749], ["N", 0.7994, 0.8551, 0.704], ["O", 0.1654, 0.859, 0.643], ["O", 0.5077, 0.1891, 0.8482], ["O", 0.6069, 0.6785, 0.7659], ["O", 0.1499, 0.9044, 0.9077], ["Al", 0.8422, 0.7177, 0.7117], ["Al", 0.9294, 0.6178, 0.7706], ["O", 0.5885, 0.7829, 0.8994], ["Zr", 0.2872, 0.4782, 0.6705], ["O", 0.4443, 0.9722, 0.9117], ["Zr", 0.6238, 0.3982, 0.8669], ["Zr", 0.3152, 0.0478, 0.8313], ["N", 0.335, 0.1198, 0.957], ["Zr", 0.9736, 0.0901, 0.9312], ["N", 0.377, 0.66, 0.8558], ["O", 0.547, 0.0146, 0.9622], ["O", 0.7004, 0.2115, 0.7381], ["O", 0.059, 0.6396, 0.7451], ["O", 0.5749, 0.3071, 0.9076], ["Al", 0.1806, 0.6836, 0.9479], ["O", 0.8143, 0.6183, 0.7426], ["N", 0.7048, 0.5477, 0.6941], ["Al", 0.786, 0.9812, 0.7296], ["Al", 0.1895, 0.533, 0.8932], ["Al", 0.9506, 0.2216, 0.7809], ["O", 0.0384, 0.5255, 0.9631], ["O", 0.8043, 0.6616, 0.6422], ["Zr", 0.5257, 0.0214, 0.7268], ["N", 0.499, 0.023, 0.6423], ["N", 0.6396, 0.0142, 0.6905], ["N", 0.8553, 0.6996, 0.7942], ["Zr", 0.4769, 0.6848, 0.7383], ["Zr", 0.6778, 0.3974, 0.7281], ["O", 0.0387, 0.3841, 0.9139], ["Al", 0.0777, 0.9061, 0.6665], ["N", 0.4845, 0.4661, 0.9534], ["O", 0.1602, 0.8199, 0.9626], ["O", 0.9128, 0.1995, 0.9617], ["Zr", 0.9421, 0.763, 0.8877], ["Zr", 0.6517, 0.5437, 0.7854], ["Al", 0.1704, 0.9687, 0.9445], ["N", 0.1164, 0.2727, 0.8004], ["O", 0.8957, 0.1421, 0.7085], ["O", 0.9906, 0.3509, 0.7532], ["O", 0.8404, 0.3858, 0.6984], ["Zr", 0.8295, 0.0117, 0.6697], ["N", 0.2223, 0.694, 0.9103], ["O", 0.6557, 0.8436, 0.9597], ["O", 0.982, 0.9779, 0.6472], ["Zr", 0.506, 0.1474, 0.9372], ["Zr", 0.9226, 0.289, 0.8774], ["O", 0.3252, 0.5013, 0.9069], ["O", 0.8143, 0.6356, 0.9601], ["Zr", 0.1669, 0.654, 0.8366], ["O", 0.3587, 0.0332, 0.7425], ["O", 0.4811, 0.6667, 0.6939], ["O", 0.1688, 0.9198, 0.7964], ["O", 0.4782, 0.5105, 0.6447], ["Zr", 0.6441, 0.1761, 0.6658], ["O", 0.5211, 0.9937, 0.8128], ["Al", 0.4749, 0.8599, 0.8431], ["Zr", 0.3257, 0.1901, 0.7112], ["Zr", 0.3029, 0.3297, 0.7801], ["Al", 0.2645, 0.0511, 0.7701], ["O", 0.3098, 0.7171, 0.7432], ["O", 0.7912, 0.5664, 0.8969], ["O", 0.2199, 0.1632, 0.7503], ["O", 0.9014, 0.9123, 0.9075], ["O", 0.3388, 0.6646, 0.6436], ["O", 0.6966, 0.3596, 0.6424], ["Zr", 0.8511, 0.526, 0.6649], ["Zr", 0.7726, 0.9391, 0.8771], ["O", 0.0292, 0.7388, 0.8516], ["Zr", 0.6896, 0.9648, 0.7922], ["O", 0.6639, 0.3254, 0.9604], ["O", 0.362, 0.8676, 0.6972], ["O", 0.8161, 0.1648, 0.6449], ["O", 0.8376, 0.8092, 0.8583], ["Al", 0.3075, 0.3835, 0.9359], ["O", 0.0004, 0.746, 0.6917], ["N", 0.0726, 0.4748, 0.8605], ["O", 0.4564, 0.4875, 0.8074], ["O", 0.9588, 0.1459, 0.8603], ["O", 0.0298, 0.9858, 0.9607], ["O", 0.8635, 0.0573, 0.7634], ["O", 0.7718, 0.4334, 0.7736], ["O", 0.0015, 0.535, 0.6419], ["Al", 0.8741, 0.2785, 0.7229], ["O", 0.6969, 0.4605, 0.8261], ["O", 0.3438, 0.7102, 0.9628], ["O", 0.1688, 0.2149, 0.9226], ["N", 0.3134, 0.8746, 0.8533], ["O", 0.528, 0.2182, 0.6997], ["O", 0.1855, 0.0385, 0.69], ["O", 0.6387, 0.9996, 0.8592], ["Al", 0.2819, 0.8628, 0.8931], ["O", 0.163, 0.3403, 0.6433], ["Zr", 0.9684, 0.8468, 0.8202], ["Al", 0.6388, 0.1353, 0.837], ["Al", 0.4664, 0.6144, 0.8833], ["Zr", 0.6681, 0.4889, 0.9368], ["O", 0.5228, 0.3898, 0.7523], ["Al", 0.0439, 0.1381, 0.8288], ["Zr", 0.8383, 0.4006, 0.8126], ["O", 0.8921, 0.984, 0.8146], ["O", 0.2946, 0.6402, 0.8026], ["O", 0.1475, 0.0637, 0.8414], ["O", 0.3255, 0.3566, 0.6968], ["O", 0.1728, 0.544, 0.6951], ["O", 0.8205, 0.1, 0.9061], ["Al", 0.4301, 0.6236, 0.82], ["Zr", 0.176, 0.7095, 0.7083], ["N", 0.0272, 0.5634, 0.8003], ["Zr", 0.4797, 0.8522, 0.6639], ["Zr", 0.6374, 0.6564, 0.6685], ["O", 0.362, 0.1829, 0.7965], ["N", 0.7939, 0.1924, 0.8061], ["O", 0.1921, 0.3891, 0.9629], ["N", 0.6641, 0.8441, 0.6468]]}, "structure_after_r2scan": {"lattice_angstrom": [[9.567, 5.524, 0.0], [-9.567, 5.524, 0.0], [0.0, 0.0, 46.467]], "sites_fractional": [["Ga", 0.0005, 0.5051, 0.6037], ["Ga", 0.1617, 0.8324, 0.6049], ["Ga", 0.9939, 0.9941, 0.6064], ["Ga", 0.1609, 0.334, 0.6043], ["Ga", 0.3289, 0.6651, 0.6037], ["Ga", 0.3299, 0.1648, 0.5975], ["Ga", 0.4921, 0.5018, 0.6047], ["Ga", 0.6627, 0.835, 0.606], ["Ga", 0.4968, 0.0029, 0.6028], ["Ga", 0.6695, 0.3378, 0.6027], ["Ga", 0.827, 0.6673, 0.6029], ["Ga", 0.83, 0.1691, 0.605], ["N", 0.1667, 0.6704, 0.5897], ["N", 0.3284, 0.9987, 0.5888], ["N", 0.1607, 0.1637, 0.5914], ["N", 0.3276, 0.498, 0.5895], ["N", 0.4973, 0.8341, 0.5901], ["N", 0.4978, 0.3354, 0.5911], ["N", 0.6592, 0.6669, 0.5902], ["N", 0.8324, 0.0018, 0.5914], ["N", 0.6658, 0.1698, 0.5894], ["N", 0.8322, 0.5037, 0.589], ["N", 0.995, 0.8331, 0.5901], ["N", 0.9955, 0.3345, 0.5904], ["Ga", 0.167, 0.6673, 0.5482], ["Ga", 0.3326, 0.9979, 0.5471], ["Ga", 0.1635, 0.1659, 0.548], ["Ga", 0.3327, 0.5002, 0.548], ["Ga", 0.5001, 0.8329, 0.5484], ["Ga", 0.5015, 0.3355, 0.5477], ["Ga", 0.6658, 0.6674, 0.5484], ["Ga", 0.833, 1.0, 0.5491], ["Ga", 0.6673, 0.167, 0.5479], ["Ga", 0.8341, 0.5012, 0.5477], ["Ga", 0.9995, 0.8335, 0.5484], ["Ga", 0.9988, 0.3335, 0.5485], ["N", 0.0, 0.5, 0.5342], ["N", 0.1667, 0.8333, 0.5342], ["N", 0.0, 0.0, 0.5342], ["N", 0.1667, 0.3333, 0.5342], ["N", 0.3333, 0.6667, 0.5342], ["N", 0.3333, 0.1667, 0.5342], ["N", 0.5, 0.5, 0.5342], ["N", 0.6667, 0.8333, 0.5342], ["N", 0.5, 0.0, 0.5342], ["N", 0.6667, 0.3333, 0.5342], ["N", 0.8333, 0.6667, 0.5342], ["N", 0.8333, 0.1667, 0.5342], ["Ga", 0.0, 0.5, 0.492], ["Ga", 0.1667, 0.8333, 0.492], ["Ga", 0.0, 0.0, 0.492], ["Ga", 0.1667, 0.3333, 0.492], ["Ga", 0.3333, 0.6667, 0.492], ["Ga", 0.3333, 0.1667, 0.492], ["Ga", 0.5, 0.5, 0.492], ["Ga", 0.6667, 0.8333, 0.492], ["Ga", 0.5, 0.0, 0.492], ["Ga", 0.6667, 0.3333, 0.492], ["Ga", 0.8333, 0.6667, 0.492], ["Ga", 0.8333, 0.1667, 0.492], ["N", 0.1667, 0.6667, 0.4783], ["N", 0.3333, 1.0, 0.4783], ["N", 0.1667, 0.1667, 0.4783], ["N", 0.3333, 0.5, 0.4783], ["N", 0.5, 0.8333, 0.4783], ["N", 0.5, 0.3333, 0.4783], ["N", 0.6667, 0.6667, 0.4783], ["N", 0.8333, 1.0, 0.4783], ["N", 0.6667, 0.1667, 0.4783], ["N", 0.8333, 0.5, 0.4783], ["N", 0.0, 0.8333, 0.4783], ["N", 1.0, 0.3333, 0.4783], ["Ga", 0.1667, 0.6667, 0.4361], ["Ga", 0.3333, 1.0, 0.4361], ["Ga", 0.1667, 0.1667, 0.4361], ["Ga", 0.3333, 0.5, 0.4361], ["Ga", 0.5, 0.8333, 0.4361], ["Ga", 0.5, 0.3333, 0.4361], ["Ga", 0.6667, 0.6667, 0.4361], ["Ga", 0.8333, 1.0, 0.4361], ["Ga", 0.6667, 0.1667, 0.4361], ["Ga", 0.8333, 0.5, 0.4361], ["Ga", 0.0, 0.8333, 0.4361], ["Ga", 1.0, 0.3333, 0.4361], ["N", 0.0, 0.5, 0.4224], ["N", 0.1667, 0.8333, 0.4224], ["N", 0.0, 0.0, 0.4224], ["N", 0.1667, 0.3333, 0.4224], ["N", 0.3333, 0.6667, 0.4224], ["N", 0.3333, 0.1667, 0.4224], ["N", 0.5, 0.5, 0.4224], ["N", 0.6667, 0.8333, 0.4224], ["N", 0.5, 0.0, 0.4224], ["N", 0.6667, 0.3333, 0.4224], ["N", 0.8333, 0.6667, 0.4224], ["N", 0.8333, 0.1667, 0.4224], ["Ga", 0.0, 0.5, 0.3802], ["Ga", 0.1667, 0.8333, 0.3802], ["Ga", 0.0, 0.0, 0.3802], ["Ga", 0.1667, 0.3333, 0.3802], ["Ga", 0.3333, 0.6667, 0.3802], ["Ga", 0.3333, 0.1667, 0.3802], ["Ga", 0.5, 0.5, 0.3802], ["Ga", 0.6667, 0.8333, 0.3802], ["Ga", 0.5, 0.0, 0.3802], ["Ga", 0.6667, 0.3333, 0.3802], ["Ga", 0.8333, 0.6667, 0.3802], ["Ga", 0.8333, 0.1667, 0.3802], ["N", 0.1667, 0.6667, 0.3665], ["N", 0.3333, 1.0, 0.3665], ["N", 0.1667, 0.1667, 0.3665], ["N", 0.3333, 0.5, 0.3665], ["N", 0.5, 0.8333, 0.3665], ["N", 0.5, 0.3333, 0.3665], ["N", 0.6667, 0.6667, 0.3665], ["N", 0.8333, 1.0, 0.3665], ["N", 0.6667, 0.1667, 0.3665], ["N", 0.8333, 0.5, 0.3665], ["N", 0.0, 0.8333, 0.3665], ["N", 1.0, 0.3333, 0.3665], ["H", 0.3333, 1.0, 0.3445], ["H", 0.1667, 0.1667, 0.3445], ["H", 0.3333, 0.5, 0.3445], ["H", 0.5, 0.8333, 0.3445], ["H", 0.6667, 0.6667, 0.3445], ["H", 0.6667, 0.1667, 0.3445], ["H", 0.8333, 0.5, 0.3445], ["H", 0.0, 0.8333, 0.3445], ["H", 1.0, 0.3333, 0.3445], ["Ga", 0.0033, 0.5043, 0.0035], ["Ga", 0.1695, 0.8327, 0.0025], ["Ga", 0.005, 0.9968, 0.0005], ["Ga", 0.1745, 0.3381, 0.002], ["Ga", 0.3387, 0.6693, 0.0013], ["Ga", 0.3375, 0.162, 0.9966], ["Ga", 0.498, 0.494, 0.9944], ["Ga", 0.6687, 0.8306, 0.9994], ["Ga", 0.5077, 0.9998, 0.0016], ["Ga", 0.6685, 0.3312, 0.0003], ["Ga", 0.8323, 0.6633, 0.9985], ["Ga", 0.8406, 0.1657, 0.0004], ["N", 0.1718, 0.668, 0.0153], ["N", 0.3386, 0.9987, 0.0142], ["N", 0.1721, 0.1673, 0.0127], ["N", 0.3417, 0.5042, 0.0136], ["N", 0.5051, 0.8334, 0.0148], ["N", 0.4997, 0.3301, 0.0126], ["N", 0.6643, 0.6614, 0.0122], ["N", 0.8377, 0.9976, 0.0132], ["N", 0.6752, 0.1681, 0.014], ["N", 0.8339, 0.4987, 0.0141], ["N", 0.9994, 0.8288, 0.0141], ["N", 0.0046, 0.3355, 0.0146], ["Ga", 0.1681, 0.6673, 0.0568], ["Ga", 0.3345, 0.001, 0.0559], ["Ga", 0.1682, 0.1666, 0.0553], ["Ga", 0.3362, 0.5013, 0.0556], ["Ga", 0.5009, 0.8335, 0.0562], ["Ga", 0.4991, 0.3333, 0.0546], ["Ga", 0.6652, 0.6649, 0.0545], ["Ga", 0.8335, 0.9992, 0.0556], ["Ga", 0.6681, 0.1675, 0.056], ["Ga", 0.8325, 0.5001, 0.056], ["Ga", 0.9988, 0.832, 0.056], ["Ga", 0.0005, 0.3333, 0.0564], ["N", 0.0, 0.5, 0.0697], ["N", 0.1667, 0.8333, 0.0697], ["N", 0.0, 0.0, 0.0697], ["N", 0.1667, 0.3333, 0.0697], ["N", 0.3333, 0.6667, 0.0697], ["N", 0.3333, 0.1667, 0.0697], ["N", 0.5, 0.5, 0.0697], ["N", 0.6667, 0.8333, 0.0697], ["N", 0.5, 0.0, 0.0697], ["N", 0.6667, 0.3333, 0.0697], ["N", 0.8333, 0.6667, 0.0697], ["N", 0.8333, 0.1667, 0.0697], ["Ga", 0.0, 0.5, 0.1118], ["Ga", 0.1667, 0.8333, 0.1118], ["Ga", 0.0, 0.0, 0.1118], ["Ga", 0.1667, 0.3333, 0.1118], ["Ga", 0.3333, 0.6667, 0.1118], ["Ga", 0.3333, 0.1667, 0.1118], ["Ga", 0.5, 0.5, 0.1118], ["Ga", 0.6667, 0.8333, 0.1118], ["Ga", 0.5, 0.0, 0.1118], ["Ga", 0.6667, 0.3333, 0.1118], ["Ga", 0.8333, 0.6667, 0.1118], ["Ga", 0.8333, 0.1667, 0.1118], ["N", 0.1667, 0.6667, 0.1256], ["N", 0.3333, 1.0, 0.1256], ["N", 0.1667, 0.1667, 0.1256], ["N", 0.3333, 0.5, 0.1256], ["N", 0.5, 0.8333, 0.1256], ["N", 0.5, 0.3333, 0.1256], ["N", 0.6667, 0.6667, 0.1256], ["N", 0.8333, 1.0, 0.1256], ["N", 0.6667, 0.1667, 0.1256], ["N", 0.8333, 0.5, 0.1256], ["N", 0.0, 0.8333, 0.1256], ["N", 1.0, 0.3333, 0.1256], ["Ga", 0.1667, 0.6667, 0.1677], ["Ga", 0.3333, 1.0, 0.1677], ["Ga", 0.1667, 0.1667, 0.1677], ["Ga", 0.3333, 0.5, 0.1677], ["Ga", 0.5, 0.8333, 0.1677], ["Ga", 0.5, 0.3333, 0.1677], ["Ga", 0.6667, 0.6667, 0.1677], ["Ga", 0.8333, 1.0, 0.1677], ["Ga", 0.6667, 0.1667, 0.1677], ["Ga", 0.8333, 0.5, 0.1677], ["Ga", 0.0, 0.8333, 0.1677], ["Ga", 1.0, 0.3333, 0.1677], ["N", 0.0, 0.5, 0.1815], ["N", 0.1667, 0.8333, 0.1815], ["N", 0.0, 0.0, 0.1815], ["N", 0.1667, 0.3333, 0.1815], ["N", 0.3333, 0.6667, 0.1815], ["N", 0.3333, 0.1667, 0.1815], ["N", 0.5, 0.5, 0.1815], ["N", 0.6667, 0.8333, 0.1815], ["N", 0.5, 0.0, 0.1815], ["N", 0.6667, 0.3333, 0.1815], ["N", 0.8333, 0.6667, 0.1815], ["N", 0.8333, 0.1667, 0.1815], ["Ga", 0.0, 0.5, 0.2236], ["Ga", 0.1667, 0.8333, 0.2236], ["Ga", 0.0, 0.0, 0.2236], ["Ga", 0.1667, 0.3333, 0.2236], ["Ga", 0.3333, 0.6667, 0.2236], ["Ga", 0.3333, 0.1667, 0.2236], ["Ga", 0.5, 0.5, 0.2236], ["Ga", 0.6667, 0.8333, 0.2236], ["Ga", 0.5, 0.0, 0.2236], ["Ga", 0.6667, 0.3333, 0.2236], ["Ga", 0.8333, 0.6667, 0.2236], ["Ga", 0.8333, 0.1667, 0.2236], ["N", 0.1667, 0.6667, 0.2373], ["N", 0.3333, 1.0, 0.2373], ["N", 0.1667, 0.1667, 0.2373], ["N", 0.3333, 0.5, 0.2373], ["N", 0.5, 0.8333, 0.2373], ["N", 0.5, 0.3333, 0.2373], ["N", 0.6667, 0.6667, 0.2373], ["N", 0.8333, 1.0, 0.2373], ["N", 0.6667, 0.1667, 0.2373], ["N", 0.8333, 0.5, 0.2373], ["N", 0.0, 0.8333, 0.2373], ["N", 1.0, 0.3333, 0.2373], ["H", 0.3333, 1.0, 0.2593], ["H", 0.1667, 0.1667, 0.2593], ["H", 0.3333, 0.5, 0.2593], ["H", 0.5, 0.8333, 0.2593], ["H", 0.6667, 0.6667, 0.2593], ["H", 0.6667, 0.1667, 0.2593], ["H", 0.8333, 0.5, 0.2593], ["H", 0.0, 0.8333, 0.2593], ["H", 1.0, 0.3333, 0.2593], ["O", 0.7508, 0.2889, 0.8571], ["Zr", 0.5098, 0.8383, 0.9369], ["Zr", 0.1534, 0.5397, 0.7681], ["O", 0.3014, 0.4788, 0.7564], ["Al", 0.0231, 0.3639, 0.9511], ["O", 0.5183, 0.4961, 0.874], ["O", 0.5643, 0.7845, 0.8188], ["N", 0.5947, 0.8997, 0.7489], ["N", 0.7937, 0.8475, 0.7038], ["O", 0.1592, 0.856, 0.6427], ["O", 0.4935, 0.1776, 0.8489], ["O", 0.5959, 0.666, 0.766], ["O", 0.1429, 0.9026, 0.9074], ["Al", 0.8364, 0.7104, 0.7121], ["Al", 0.9201, 0.6078, 0.7712], ["O", 0.5765, 0.7716, 0.8999], ["Zr", 0.2812, 0.4739, 0.6709], ["O", 0.4289, 0.9559, 0.9126], ["Zr", 0.6089, 0.3878, 0.8668], ["Zr", 0.3023, 0.0367, 0.8319], ["N", 0.3287, 0.1137, 0.9568], ["Zr", 0.964, 0.0818, 0.9307], ["N", 0.3648, 0.6508, 0.8561], ["O", 0.5457, 0.0113, 0.9623], ["O", 0.6935, 0.2032, 0.7381], ["O", 0.0499, 0.6304, 0.7458], ["O", 0.564, 0.2965, 0.9075], ["Al", 0.1689, 0.6765, 0.9469], ["O", 0.8079, 0.6115, 0.7429], ["N", 0.7003, 0.5406, 0.6942], ["Al", 0.7783, 0.9702, 0.7301], ["Al", 0.17, 0.5191, 0.8935], ["Al", 0.9398, 0.2108, 0.7812], ["O", 0.0315, 0.5178, 0.9631], ["O", 0.7994, 0.6545, 0.6423], ["Zr", 0.5183, 0.0138, 0.7274], ["N", 0.4941, 0.0173, 0.6425], ["N", 0.6323, 0.0079, 0.6904], ["N", 0.8416, 0.6852, 0.7951], ["Zr", 0.4662, 0.6728, 0.7386], ["Zr", 0.6729, 0.391, 0.7286], ["O", 0.0224, 0.3698, 0.9139], ["Al", 0.0725, 0.9014, 0.6669], ["N", 0.4752, 0.4583, 0.9533], ["O", 0.1519, 0.8139, 0.9624], ["O", 0.9036, 0.1908, 0.9618], ["Zr", 0.9335, 0.7523, 0.8883], ["Zr", 0.6389, 0.5309, 0.7856], ["Al", 0.1633, 0.9636, 0.9441], ["N", 0.1035, 0.2589, 0.8009], ["O", 0.8864, 0.1319, 0.7089], ["O", 0.9817, 0.3403, 0.7535], ["O", 0.835, 0.3778, 0.6986], ["Zr", 0.8228, 0.0052, 0.6701], ["N", 0.1876, 0.6773, 0.9087], ["O", 0.6541, 0.8379, 0.9602], ["O", 0.9767, 0.9736, 0.6474], ["Zr", 0.4978, 0.1377, 0.9368], ["Zr", 0.9063, 0.2749, 0.8773], ["O", 0.3097, 0.4949, 0.9076], ["O", 0.804, 0.6252, 0.9601], ["Zr", 0.1544, 0.6398, 0.8373], ["O", 0.3497, 0.0234, 0.7429], ["O", 0.4743, 0.6575, 0.6941], ["O", 0.1555, 0.9103, 0.7964], ["O", 0.4741, 0.5069, 0.6446], ["Zr", 0.6382, 0.1701, 0.6663], ["O", 0.5107, 0.9848, 0.8129], ["Al", 0.4626, 0.8493, 0.8428], ["Zr", 0.3207, 0.1851, 0.7119], ["Zr", 0.2897, 0.3182, 0.781], ["Al", 0.2555, 0.0418, 0.7705], ["O", 0.3008, 0.7064, 0.7441], ["O", 0.7773, 0.5561, 0.8966], ["O", 0.2121, 0.1549, 0.7506], ["O", 0.8916, 0.9032, 0.9076], ["O", 0.3341, 0.6605, 0.6434], ["O", 0.6938, 0.3531, 0.6425], ["Zr", 0.8475, 0.5201, 0.6654], ["Zr", 0.7609, 0.9268, 0.8771], ["O", 0.0166, 0.7263, 0.8519], ["Zr", 0.6791, 0.9549, 0.7926], ["O", 0.6553, 0.3165, 0.9603], ["O", 0.3558, 0.8591, 0.6978], ["O", 0.8117, 0.1592, 0.645], ["O", 0.8269, 0.7973, 0.8589], ["Al", 0.2975, 0.3755, 0.9357], ["O", 0.9954, 0.7405, 0.6918], ["N", 0.0573, 0.4574, 0.8603], ["O", 0.4445, 0.4762, 0.8079], ["O", 0.9434, 0.1305, 0.8609], ["O", 0.0235, 0.9814, 0.9606], ["O", 0.8547, 0.0469, 0.7638], ["O", 0.7621, 0.4232, 0.7736], ["O", 0.9976, 0.5322, 0.6419], ["Al", 0.8661, 0.2691, 0.7231], ["O", 0.68, 0.4447, 0.8259], ["O", 0.3362, 0.7057, 0.9614], ["O", 0.1598, 0.2072, 0.922], ["N", 0.3013, 0.8635, 0.8532], ["O", 0.521, 0.2117, 0.7], ["O", 0.1826, 0.033, 0.6902], ["O", 0.6266, 0.9886, 0.8594], ["Al", 0.2674, 0.8514, 0.893], ["O", 0.1601, 0.338, 0.6431], ["Zr", 0.9561, 0.8345, 0.8205], ["Al", 0.625, 0.1244, 0.8373], ["Al", 0.4512, 0.6037, 0.8838], ["Zr", 0.6582, 0.4797, 0.9365], ["O", 0.514, 0.3794, 0.7517], ["Al", 0.0306, 0.125, 0.8294], ["Zr", 0.8261, 0.3892, 0.8129], ["O", 0.8781, 0.971, 0.8151], ["O", 0.2805, 0.6251, 0.8033], ["O", 0.1347, 0.0522, 0.8421], ["O", 0.3173, 0.3489, 0.6964], ["O", 0.1655, 0.5394, 0.6952], ["O", 0.8042, 0.0856, 0.9067], ["Al", 0.417, 0.6113, 0.8206], ["Zr", 0.1694, 0.704, 0.7094], ["N", 0.0152, 0.552, 0.8007], ["Zr", 0.4739, 0.8469, 0.6642], ["Zr", 0.6333, 0.65, 0.6688], ["O", 0.3513, 0.1725, 0.797], ["N", 0.7836, 0.1822, 0.8062], ["O", 0.1831, 0.3814, 0.9628], ["N", 0.658, 0.8376, 0.6471]]}, "definitions": "The barrier for holes is the channel's valence edge less the insulator's, and that for electrons is the insulator's conduction edge less the channel's. By our own rule, the glass's valence edge passes over one filled level for every 20 anions, which in oxides usually puts it 0.2 to 0.7 eV under the highest, and with nitrogen can put it further. Its conduction edge passes over up to as many empty levels that are spread over fewer than ten atoms.", "run_times": ["r²SCAN and HSE06 on the channel's crystal (4 atoms): 11 s on 16 vCPUs (Intel Xeon).", "melt, quench and vibrations of the glass with PET-MAD, 6 runs (111 atoms): 1,572 to 2,628 s each on 4 vCPUs (AMD EPYC).", "r²SCAN relaxation of the glass in the DFT code, 6 runs (111 atoms): 192 to 548 s each on 16 vCPUs (Intel Xeon).", "levels of the glass in the DFT code, once with HSE06 and twice with dielectric-dependent PBE0, 6 runs (111 atoms): 330 to 561 s each on 16 vCPUs (Intel Xeon).", "melt and quench of the insulator on the channel with PET-MAD, 10 runs (295 atoms): 1,022 to 1,912 s each on 16 vCPUs (AMD EPYC).", "r²SCAN relaxation of the stack in the DFT code, 10 runs (385 atoms): 374 to 1,370 s each on 16 vCPUs (AMD EPYC, Intel Xeon)."]}